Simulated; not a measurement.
{"material": "amorphous Y₆₆Ti₂₃Si₁₁ oxide", "family": "amorphous high-κ oxides", "design": {"base": "Y", "second": "Ti", "second_percent": 23, "third": "Si", "third_percent": 11, "fourth": null, "fourth_percent": 0, "nitrogen": 0}, "nominal_atomic_percent": {"O": 62.55, "Si": 4.12, "Ti": 8.61, "Y": 24.72}, "method": "One cell of this glass, which learned potentials quenched from the melt and DFT then relaxed. One cell's values scatter about the glass's. Springs kept the hot anions from pairing. So fast a quench leaves more disorder than a real glass has, and the composition may really crystallise or unmix. VASP then calculated the cells in r²SCAN+rVV10 at one k-point, without spin. A cell counts as relaxed if no force is over 0.15 eV/Å. A learned potential proposes how the ions follow a strain or a field, and directions in which it slides are pinned. That can leave one cell's modulus a fifth too high. The moduli are Voigt's averages, an upper bound. Neighbours are counted within 1.32 times the cation's usual distance to its three nearest anions, and their means are over the cations. The mean bond length averages each kind of bond's median. The formation energy is from the elements' crystals and molecules, whose runs had their own cutoff and k-meshes, with no correction. The electrons' responses are plain r²SCAN's. The spectrum is of independent electrons on a finer mesh, with the empty bands raised by HSE06's shift. Tauc's line is fitted where α is 30,000 to 200,000 per cm, and no gap is given where it ends well below the cells' lowest transitions. The index is at 633 nm, from ε∞ in a finite field, with that spectrum's dispersion.", "check_against_measurements": {"summary": "Against measurements on dense films and bulk glasses of oxides and oxynitrides, this method's mean error, and its root-mean-square error in a change, were: density 1% low and 5% (45 cases); Young's modulus 18% low and 21% (29 cases); index 1% high and 3% (34 cases); dielectric constant κ 3% low and 37% (76 cases); Tauc gap 13% low and 23% (31 cases, and 1 with no value). Over amorphous materials of all sorts, they were 1% high and 2% for 50 bond lengths, and 1% high and 13% for 53 coordination numbers. No formation energy or thermal conductivity was compared.", "properties": {"density": {"bar": "met", "least_change_taken_as_resolved": "12%"}, "Young's modulus": {"bar": "missed, with an error in a change of 21% (23% among films), against a bar of 11% and 64% for predicting no change", "least_change_taken_as_resolved": "26%"}, "refractive index": {"bar": "missed, with an error in a change of 4.1% among films, against a bar of 3.5% and 19% for predicting no change", "least_change_taken_as_resolved": "7%"}, "dielectric constant κ": {"bar": "missed, with an error in a change of 37% (45% among films), against a bar of 15% and 90% for predicting no change", "least_change_taken_as_resolved": "57%"}, "Tauc gap": {"bar": "missed, with an error in a change of 23%, against a bar of 9% and 39% for predicting no change", "least_change_taken_as_resolved": "26%"}, "mean bond length": {"bar": "missed, with an error in a change of 2.7% among films, against a bar of 2% and 22% for predicting no change", "least_change_taken_as_resolved": "4%"}, "mean coordination number": {"bar": "missed, with an error in a change of 13% (15% among films), against a bar of 10% and 69% for predicting no change", "least_change_taken_as_resolved": "17%"}}}, "atoms_in_the_cell": {"O": 60, "Si": 4, "Ti": 8, "Y": 24}, "density_g_per_cm3": 4.84, "youngs_modulus_gpa": 115.462, "mean_coordination": 6.083, "mean_bond_length_angstrom": 2.19, "formation_energy_ev_per_atom": -3.677, "bulk_modulus_gpa": 115.213, "shear_modulus_gpa": 43.31, "failures": [], "structure_from_the_learned_potential": {"cubic_cell_side_angstrom": 10.767, "positions_angstrom": {"O": [[8.293, 1.383, 5.191], [10.476, 5.888, 3.387], [1.228, 1.604, 1.789], [7.092, 8.967, 2.024], [3.885, 4.073, 5.966], [3.66, 3.007, 1.706], [9.436, 8.476, 9.402], [1.533, 5.573, 6.001], [1.687, 9.004, 8.318], [8.528, 6.162, 10.006], [7.164, 6.732, 6.845], [5.83, 1.534, 4.309], [6.933, 7.245, 4.328], [3.993, 9.543, 3.158], [6.889, 9.901, 9.389], [10.265, 3.141, 10.698], [7.888, 9.569, 6.62], [10.072, 2.17, 8.19], [4.109, 10.029, 9.151], [9.612, 8.19, 4.177], [2.154, 2.666, 7.636], [6.297, 9.801, 4.745], [9.298, 5.282, 7.568], [5.108, 1.62, 9.244], [5.689, 6.894, 2.008], [4.939, 0.43, 6.655], [7.272, 3.983, 1.38], [9.595, 3.044, 2.671], [2.517, 4.325, 10.071], [5.488, 4.13, 3.532], [2.512, 1.648, 10.163], [3.763, 6.429, 4.935], [0.595, 5.995, 9.198], [7.911, 4.49, 4.981], [8.533, 1.246, 10.215], [10.584, 0.43, 3.645], [2.64, 7.439, 10.456], [8.017, 3.438, 9.184], [2.015, 3.711, 3.889], [8.381, 6.858, 1.987], [10.354, 9.439, 1.606], [1.088, 4.503, 1.404], [7.593, 1.197, 1.964], [2.624, 9.925, 0.761], [2.676, 0.813, 4.495], [10.674, 10.282, 6.955], [5.05, 8.494, 6.799], [5.406, 4.168, 10.081], [5.782, 7.18, 9.745], [0.144, 6.846, 0.845], [5.082, 0.694, 0.904], [3.611, 5.86, 7.687], [6.214, 4.031, 7.2], [10.451, 7.631, 6.971], [1.541, 8.038, 2.823], [10.313, 3.628, 5.844], [1.763, 8.925, 5.678], [0.039, 0.082, 9.923], [7.218, 1.11, 7.552], [3.146, 5.924, 1.667]], "Si": [[3.142, 5.544, 6.148], [0.801, 8.834, 6.96], [9.302, 2.556, 9.584], [7.049, 7.474, 2.709]], "Ti": [[5.697, 0.17, 8.383], [10.439, 7.785, 2.528], [6.632, 0.598, 5.721], [9.786, 6.672, 8.694], [2.087, 2.953, 0.873], [1.778, 5.765, 0.136], [6.696, 8.285, 6.062], [3.702, 0.348, 10.594]], "Y": [[3.97, 7.805, 8.697], [5.896, 5.267, 5.355], [0.691, 4.224, 7.589], [5.107, 4.805, 1.449], [3.828, 2.69, 4.153], [1.76, 10.421, 2.863], [9.538, 4.892, 1.361], [3.773, 9.747, 5.318], [4.105, 3.502, 8.344], [6.627, 2.282, 0.07], [0.737, 8.84, 10.482], [9.459, 6.081, 5.335], [6.825, 5.352, 8.843], [1.88, 5.767, 3.511], [7.53, 8.101, 10.649], [0.301, 2.546, 4.147], [9.813, 1.012, 1.391], [3.669, 7.997, 1.656], [7.486, 2.956, 3.366], [5.979, 10.676, 2.694], [9.482, 10.123, 5.058], [8.305, 3.146, 6.79], [1.299, 0.849, 8.371], [8.893, 10.476, 8.555]]}}, "structure_relaxed_by_dft": {"cubic_cell_side_angstrom": 10.718, "positions_angstrom": {"O": [[8.194, 1.651, 5.257], [10.399, 5.844, 3.21], [1.256, 1.527, 1.757], [7.185, 8.953, 2.248], [3.79, 4.554, 5.565], [3.565, 3.1, 1.603], [9.441, 8.323, 9.474], [1.589, 5.967, 5.458], [1.796, 9.266, 8.075], [8.45, 6.03, 10.015], [6.107, 6.66, 7.178], [5.723, 1.666, 4.199], [7.002, 7.274, 4.504], [4.061, 9.452, 3.254], [6.92, 9.594, 9.468], [10.233, 2.949, 10.661], [8.101, 8.697, 6.8], [10.019, 2.054, 8.07], [4.268, 9.632, 9.547], [9.708, 8.194, 4.151], [2.26, 2.609, 7.369], [6.542, 10.008, 5.045], [8.732, 5.638, 7.404], [5.155, 1.26, 9.31], [5.651, 6.912, 2.207], [4.766, 0.896, 6.72], [7.26, 3.946, 1.25], [9.576, 3.037, 2.678], [2.433, 4.245, 9.83], [5.458, 4.215, 3.375], [2.56, 1.558, 9.979], [4.102, 7.182, 5.318], [0.388, 5.666, 9.131], [7.969, 4.593, 4.894], [8.463, 1.148, 10.132], [10.392, 0.409, 3.711], [2.586, 7.37, 10.227], [8.059, 3.377, 9.055], [1.825, 3.586, 3.855], [8.295, 6.764, 2.04], [10.363, 9.404, 1.588], [1.086, 4.452, 1.273], [7.57, 1.18, 2.007], [2.566, 9.868, 0.871], [2.713, 0.837, 4.457], [10.456, 10.195, 6.805], [5.138, 9.078, 7.159], [5.348, 3.88, 9.891], [5.689, 6.805, 10.09], [0.175, 6.821, 0.76], [4.975, 0.742, 1.112], [3.073, 5.981, 7.576], [6.158, 3.728, 6.992], [10.67, 7.514, 7.051], [1.585, 7.931, 2.758], [10.434, 3.969, 5.963], [1.669, 9.052, 5.444], [0.042, 0.051, 9.812], [7.222, 0.611, 7.498], [3.165, 5.91, 1.482]], "Si": [[3.142, 6.036, 5.934], [0.814, 8.887, 6.803], [9.291, 2.424, 9.484], [7.046, 7.441, 2.863]], "Ti": [[5.705, 10.478, 8.412], [10.451, 7.739, 2.474], [6.388, 0.993, 5.809], [9.649, 6.614, 8.65], [2.022, 2.86, 0.743], [1.755, 5.7, 10.679], [6.554, 8.169, 6.227], [3.716, 0.279, 10.641]], "Y": [[4.174, 7.576, 8.664], [5.901, 5.265, 5.267], [1.275, 4.483, 7.44], [5.138, 4.877, 1.245], [3.74, 2.768, 3.967], [1.661, 10.306, 3.007], [9.485, 4.833, 1.257], [3.712, 9.747, 5.395], [4.305, 2.933, 8.13], [6.588, 2.13, 0.109], [0.815, 8.833, 10.407], [9.689, 6.146, 5.278], [6.761, 5.192, 8.818], [1.793, 5.565, 3.196], [7.534, 7.891, 0.07], [0.145, 2.498, 4.305], [9.775, 1.007, 1.407], [3.671, 7.999, 1.62], [7.444, 3.03, 3.318], [5.958, 10.627, 2.83], [9.05, 10.074, 5.0], [8.451, 3.334, 6.738], [1.247, 0.87, 8.223], [8.896, 10.248, 8.557]]}}, "run_times": ["melt and quench on the learned potential PET-MAD-S 1.6 (with VASP's single points, to correct its pressure), 6 runs (96 to 99 atoms): 4,141 to 8,368 s each on 4 vCPUs (AMD EPYC, Intel Xeon).", "r²SCAN+rVV10 relaxation in VASP, 6 runs (96 to 99 atoms): 220 to 1,738 s each on 16 vCPUs (AMD EPYC, Intel Xeon).", "r²SCAN response to a field in VASP, 4 runs (96 to 99 atoms): 1,074 to 2,203 s each on 16 vCPUs (AMD EPYC).", "r²SCAN+rVV10 force constants in VASP, 4 runs (96 to 99 atoms): 325 to 1,198 s each on 16 vCPUs (AMD EPYC).", "r²SCAN+rVV10 elastic constants in VASP, 6 runs (96 to 99 atoms): 727 to 1,375 s each on 16 vCPUs (AMD EPYC, Intel Xeon).", "HSE06 levels in VASP, 4 runs (96 to 99 atoms): 217 to 268 s each on 16 vCPUs (AMD EPYC, Intel Xeon).", "r²SCAN optical spectrum in VASP, 4 runs (96 to 99 atoms): 379 to 1,128 s each on 16 vCPUs (AMD EPYC, Intel Xeon)."]}